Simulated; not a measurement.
{"material": "amorphous SiO₂/largely crystalline HfO₂ with an oxide layer of Ba", "family": "dipole layers between amorphous silica and largely crystalline hafnia", "design": {"dopant": "Ba", "codopant": null, "share": 50}, "added_cations_1e14_per_cm2": {"Ba": 7.26}, "method": "Learned potentials made this structure. NEP89 quenched the two films, and PET-MAD relaxed them, and then, with every mass set to 25 u, melted the middle of the stack at 5000 K, held it at 3200 K for 4.5 ps, cooled it to 1400 K in 9 ps and then to 100 K, and relaxed it. r²SCAN at 500 eV (PAW, Γ point, dipole correction) then relaxed it for up to 12 steps, towards 0.12 eV/Å. Atoms tagged 0 stayed where the potentials put them, and those tagged 2 moved as one body. The undoped stacks' and crystalline oxides' values were calculated beforehand in the DFT code, with the same PAW files. A threshold shift is the vacuum step of a blank, which is the same stack with a layer of HfO₂, less this stack's.", "check_against_measurements": "This method missed its check: for six elements, differences between mean shifts were 0.32 V off, where 0.25 was allowed and predicting no change gives 0.44. That supports a large change's direction, and not its size. The other quantities are unchecked. No measured shift was compared for Ba.", "limits": "There is no silicon channel, gate metal or fixed charge, and the layer was put at the interface by hand. The potentials have no explicit long-range electrostatics. PET-MAD's energies favour large dipoles more than r²SCAN's do, so it probably exaggerates differences between layers. The slab's free faces can set its gap. The melt's height is fixed by an assumed volume for each oxide, which the added thickness mostly repeats.", "note": "This is one small glass. Its step scatters from glass to glass by 0.6 to 1.2 V, depending on the layer, so only the mean of many is a prediction. A state's shares are as the DFT code divides it among the atoms, and another division would give other shares.", "zero_of_the_shifts": "The blank only adds HfO₂ to HfO₂, which should shift nothing, yet its vacuum step lies 0.26 ± 0.05 V from that of the stack with no layer, for an unknown cause. So the zero of these shifts is unsure by about that much, and those from the blank were mostly more negative than the measured ones.", "threshold_shift_of_all_cells_V": {"mean": -1.329, "standard_error": 0.079, "cells": 126, "mean_from_the_stack_with_no_layer": -1.066}, "r2SCAN": {"vacuum_step_hafnia_less_silica_eV": -0.835, "slab_gap_eV": 4.175, "highest_filled_state_shares": {"O": 0.95, "Si": 0.0, "Hf": 0.05, "Ba": 0.0}, "lowest_empty_state_shares": {"O": 0.58, "Si": 0.04, "Hf": 0.21, "Ba": 0.16}, "threshold_shift_V": -0.163, "largest_force_left_eV_per_angstrom": 0.084, "dopants": {"Ba": {"effective_coordination_number": 6.05, "oxygen_bond_angstrom": 2.764, "share_of_its_oxygens_on_Si": 0.54, "share_of_its_oxygens_on_Hf": 0.51}}, "Si_O_Si_bridges": 43, "oxygens_on_one_Si": 10, "O_O_bonds": 0}, "structure_from_the_learned_potentials": {"cell_angstrom": [10.5, 10.5, 30.0], "elements": "O O Si Si Si Si O Si O O O Si O O O O O O O O Si Si Si Si O O O O O O O Si O O O O O O Si O Si O O O Si Si Si Si O O Si Si Si O O O Si O O O O O O Si Si Si O O O O O O Hf O O O Hf O Hf O O Hf Hf O Hf O O O O Hf O Hf Hf O O O O O O O O O O O O O O O O Hf O O Hf Hf O Hf O O O O Hf Hf Hf O Hf Hf Hf Hf O O O O O O Hf O O O O Hf Hf O O Hf Ba Ba O Ba O Ba O O Ba Ba Ba O O Ba O O", "tags": "0100001111100111010100100100001000100110110110111110111110110001001100001121112222212221222111221122212121111112122221121212122112112221121121211111111111111111", "positions_angstrom": [[1.488, 1.186, 7.088], [4.001, 1.245, 10.45], [5.208, 3.607, 6.432], [2.001, 6.512, 8.653], [0.108, 1.765, 7.782], [2.524, 10.424, 6.862], [0.776, 1.381, 11.99], [1.681, 2.119, 13.188], [10.237, 4.348, 16.316], [7.393, 3.447, 14.162], [8.389, 3.243, 11.821], [10.142, 4.735, 8.082], [2.964, 9.984, 8.381], [9.718, 8.174, 10.145], [4.748, 9.3, 10.027], [5.832, 2.285, 12.276], [0.076, 7.246, 5.288], [7.925, 1.001, 13.398], [6.92, 10.474, 6.3], [5.184, 10.272, 12.356], [5.449, 0.636, 6.634], [6.545, 5.991, 6.573], [6.963, 6.772, 12.599], [3.738, 6.014, 6.297], [5.057, 3.62, 8.048], [6.818, 3.817, 9.866], [7.717, 6.801, 5.818], [5.443, 2.107, 5.955], [2.614, 6.814, 5.464], [1.752, 9.341, 5.93], [1.918, 7.225, 10.107], [5.653, 4.68, 9.111], [9.348, 0.839, 7.273], [1.266, 7.563, 7.657], [7.298, 9.284, 10.959], [9.539, 5.99, 7.262], [3.376, 6.123, 7.882], [5.686, 7.642, 11.933], [8.083, 4.378, 10.637], [9.103, 8.836, 6.403], [5.726, 9.119, 11.28], [0.474, 1.668, 9.361], [10.342, 3.314, 7.302], [1.21, 1.454, 14.58], [6.61, 3.403, 15.615], [9.23, 7.217, 6.217], [4.57, 1.29, 12.0], [7.386, 2.396, 12.867], [4.627, 5.197, 10.198], [9.264, 4.538, 9.511], [0.38, 0.655, 10.615], [4.172, 0.146, 9.259], [5.216, 6.065, 15.032], [1.532, 3.715, 13.087], [7.765, 5.747, 11.538], [0.717, 7.684, 12.346], [0.749, 8.171, 10.838], [7.96, 9.428, 8.497], [1.219, 9.75, 10.614], [9.317, 0.186, 10.596], [6.523, 4.466, 6.006], [3.907, 4.44, 5.869], [3.986, 0.092, 6.114], [8.582, 9.352, 9.991], [1.427, 7.761, 6.04], [8.323, 10.082, 7.071], [8.007, 7.673, 13.379], [6.039, 5.87, 13.615], [5.176, 6.732, 6.106], [1.083, 5.178, 8.693], [6.45, 5.825, 8.224], [5.37, 0.556, 8.254], [7.481, 9.896, 20.005], [4.392, 6.259, 18.623], [7.563, 4.297, 22.889], [1.1, 8.694, 19.679], [5.61, 7.765, 17.959], [9.354, 5.711, 21.168], [7.564, 8.078, 24.268], [0.568, 6.831, 22.687], [4.063, 4.303, 22.899], [5.814, 5.414, 23.173], [4.061, 8.081, 24.274], [9.134, 0.269, 21.075], [5.814, 0.169, 23.181], [0.563, 4.302, 22.899], [9.313, 1.532, 24.661], [5.896, 0.15, 21.062], [2.312, 1.537, 24.668], [4.063, 2.833, 24.292], [5.814, 1.534, 24.659], [0.393, 0.449, 19.954], [7.581, 6.384, 20.358], [7.552, 1.343, 19.235], [2.314, 9.229, 24.705], [2.313, 3.981, 24.712], [4.144, 0.839, 18.788], [3.714, 8.53, 20.315], [9.31, 3.977, 24.71], [0.566, 9.556, 22.889], [4.056, 1.584, 22.706], [7.962, 4.321, 19.546], [2.312, 6.787, 24.652], [1.455, 0.444, 18.163], [7.562, 1.579, 22.703], [3.893, 8.763, 17.469], [3.175, 3.195, 20.362], [5.791, 5.596, 21.049], [9.822, 6.98, 16.875], [7.73, 2.601, 20.662], [7.514, 6.579, 18.19], [4.051, 6.832, 22.688], [8.858, 8.608, 17.54], [0.565, 8.079, 24.273], [5.815, 9.225, 24.7], [2.313, 0.175, 23.186], [7.563, 9.552, 22.882], [2.397, 3.942, 17.857], [5.878, 2.004, 15.9], [4.062, 9.556, 22.889], [2.922, 9.708, 18.946], [0.563, 2.832, 24.293], [4.227, 1.54, 20.642], [9.314, 6.782, 24.641], [1.549, 3.938, 19.585], [9.313, 5.413, 23.173], [2.313, 5.419, 23.177], [4.107, 6.706, 20.59], [6.26, 7.985, 20.019], [5.816, 3.979, 24.711], [0.163, 2.452, 19.634], [2.334, 0.398, 20.869], [5.812, 6.785, 24.639], [0.565, 1.584, 22.706], [7.563, 2.83, 24.289], [2.201, 5.815, 20.833], [8.859, 9.682, 15.913], [9.312, 9.222, 24.698], [5.839, 2.821, 20.753], [9.119, 5.217, 17.655], [9.315, 0.169, 23.182], [7.669, 3.83, 16.777], [7.562, 6.826, 22.685], [0.303, 7.044, 20.509], [6.423, 9.996, 15.035], [3.279, 5.693, 12.146], [9.472, 10.143, 18.625], [2.057, 6.294, 16.848], [5.855, 7.239, 15.974], [3.016, 1.85, 16.479], [5.432, 4.569, 15.72], [3.654, 6.259, 14.774], [9.528, 1.655, 16.875], [5.397, 3.906, 18.471], [9.868, 5.004, 13.818], [3.311, 1.686, 12.942], [6.964, 9.33, 17.956], [9.825, 9.644, 13.553], [8.93, 7.997, 20.032], [0.267, 5.601, 18.999]]}, "structure_after_r2SCAN": {"cell_angstrom": [10.5, 10.5, 30.0], "elements": "O O Si Si Si Si O Si O O O Si O O O O O O O O Si Si Si Si O O O O O O O Si O O O O O O Si O Si O O O Si Si Si Si O O Si Si Si O O O Si O O O O O O Si Si Si O O O O O O Hf O O O Hf O Hf O O Hf Hf O Hf O O O O Hf O Hf Hf O O O O O O O O O O O O O O O O Hf O O Hf Hf O Hf O O O O Hf Hf Hf O Hf Hf Hf Hf O O O O O O Hf O O O O Hf Hf O O Hf Ba Ba O Ba O Ba O O Ba Ba Ba O O Ba O O", "tags": "0100001111100111010100100100001000100110110110111110111110110001001100001121112222212221222111221122212121111112122221121212122112112221121121211111111111111111", "positions_angstrom": [[1.488, 1.186, 7.088], [3.988, 1.228, 10.454], [5.208, 3.607, 6.432], [2.001, 6.512, 8.653], [0.108, 1.765, 7.782], [2.524, 10.424, 6.862], [0.8, 1.405, 11.937], [1.686, 2.101, 13.155], [10.356, 4.126, 16.168], [7.492, 3.371, 14.018], [8.42, 3.148, 11.698], [10.142, 4.735, 8.082], [2.964, 9.984, 8.381], [9.719, 8.16, 10.139], [4.76, 9.29, 9.998], [5.868, 2.216, 12.212], [0.076, 7.246, 5.288], [7.973, 0.901, 13.273], [6.92, 10.474, 6.3], [5.162, 10.217, 12.345], [5.449, 0.636, 6.634], [6.545, 5.991, 6.573], [6.98, 6.696, 12.492], [3.738, 6.014, 6.297], [5.057, 3.62, 8.048], [6.815, 3.777, 9.809], [7.717, 6.801, 5.818], [5.443, 2.107, 5.955], [2.614, 6.814, 5.464], [1.752, 9.341, 5.93], [1.933, 7.23, 10.092], [5.653, 4.68, 9.111], [9.348, 0.839, 7.273], [1.266, 7.563, 7.657], [7.3, 9.279, 10.952], [9.539, 5.99, 7.262], [3.376, 6.123, 7.882], [5.701, 7.597, 11.873], [8.092, 4.314, 10.578], [9.103, 8.836, 6.403], [5.728, 9.087, 11.256], [0.489, 1.65, 9.348], [10.342, 3.314, 7.302], [1.209, 1.37, 14.509], [6.698, 3.281, 15.452], [9.23, 7.217, 6.217], [4.582, 1.248, 11.995], [7.443, 2.301, 12.754], [4.64, 5.207, 10.191], [9.273, 4.503, 9.473], [0.388, 0.64, 10.6], [4.172, 0.146, 9.259], [5.293, 5.897, 14.869], [1.557, 3.696, 13.09], [7.791, 5.701, 11.426], [0.716, 7.566, 12.314], [0.746, 8.131, 10.83], [7.96, 9.428, 8.497], [1.207, 9.718, 10.664], [9.326, 0.179, 10.558], [6.523, 4.466, 6.006], [3.907, 4.44, 5.869], [3.986, 0.092, 6.114], [8.582, 9.344, 9.988], [1.427, 7.761, 6.04], [8.323, 10.082, 7.071], [8.029, 7.572, 13.291], [6.084, 5.718, 13.443], [5.176, 6.732, 6.106], [1.083, 5.178, 8.693], [6.45, 5.825, 8.224], [5.37, 0.556, 8.254], [7.689, 9.776, 19.739], [4.532, 6.159, 18.383], [7.782, 4.201, 22.619], [1.324, 8.569, 19.404], [5.768, 7.643, 17.748], [9.572, 5.609, 20.907], [7.783, 7.982, 23.998], [0.788, 6.735, 22.416], [4.283, 4.207, 22.628], [6.033, 5.317, 22.902], [4.281, 7.985, 24.003], [9.328, 0.212, 20.796], [6.033, 0.073, 22.91], [0.783, 4.206, 22.628], [9.532, 1.436, 24.39], [6.121, 0.045, 20.789], [2.532, 1.441, 24.398], [4.282, 2.737, 24.022], [6.033, 1.438, 24.388], [0.6, 0.316, 19.664], [7.787, 6.252, 20.122], [7.762, 1.213, 18.929], [2.533, 9.133, 24.434], [2.533, 3.885, 24.441], [4.347, 0.752, 18.502], [3.965, 8.454, 19.969], [9.529, 3.881, 24.44], [0.786, 9.46, 22.618], [4.275, 1.488, 22.435], [8.201, 4.181, 19.309], [2.531, 6.69, 24.381], [1.644, 0.323, 17.866], [7.781, 1.483, 22.433], [4.122, 8.703, 17.145], [3.403, 3.084, 20.082], [5.991, 5.468, 20.776], [9.944, 6.785, 16.567], [7.96, 2.421, 20.393], [7.684, 6.45, 17.972], [4.271, 6.736, 22.417], [9.026, 8.422, 17.329], [0.785, 7.983, 24.002], [6.035, 9.129, 24.43], [2.533, 0.079, 22.915], [7.783, 9.456, 22.611], [2.586, 3.855, 17.609], [6.022, 1.858, 15.728], [4.281, 9.46, 22.618], [3.132, 9.624, 18.628], [0.783, 2.736, 24.022], [4.435, 1.42, 20.374], [9.534, 6.686, 24.37], [1.759, 3.826, 19.33], [9.533, 5.317, 22.902], [2.532, 5.323, 22.906], [4.326, 6.641, 20.346], [6.448, 7.844, 19.803], [6.036, 3.883, 24.44], [0.391, 2.327, 19.35], [2.548, 0.282, 20.588], [6.031, 6.689, 24.368], [0.784, 1.488, 22.435], [7.783, 2.734, 24.018], [2.421, 5.714, 20.576], [8.983, 9.512, 15.72], [9.532, 9.126, 24.428], [6.069, 2.676, 20.491], [9.267, 5.046, 17.47], [9.534, 0.073, 22.911], [7.746, 3.771, 16.584], [7.781, 6.73, 22.414], [0.521, 6.927, 20.252], [6.5, 9.857, 14.967], [3.228, 5.631, 12.105], [9.674, 9.981, 18.367], [2.184, 6.231, 16.666], [6.001, 7.024, 15.804], [3.218, 1.799, 16.214], [5.452, 4.38, 15.518], [3.739, 6.164, 14.621], [9.722, 1.518, 16.619], [5.562, 3.829, 18.304], [9.858, 5.071, 13.79], [3.333, 1.663, 12.946], [7.144, 9.186, 17.727], [9.888, 9.604, 13.428], [9.131, 7.871, 19.756], [0.48, 5.492, 18.75]]}, "run_times": ["melt and quench of 2 cells with the learned potential PET-MAD, 64 runs (160 atoms): 2,282 to 7,462 s each on 4 vCPUs (AMD EPYC, Intel Xeon).", "r²SCAN relaxation, 126 runs (160 atoms): 100 to 864 s each on 16 vCPUs (AMD EPYC, Intel Xeon).", "HSE06 single point, 4 runs (160 atoms): 441 to 710 s each on 16 vCPUs (AMD EPYC, Intel Xeon)."]}